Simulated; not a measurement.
{"formula": "Al4Sb3As", "space_group": "P-43m", "property": "a dopant's or impurity's charge states, levels and formation energy", "of": {"defect": "S on Sb's site"}, "series": ["Guests on Sb's site in Al4Sb3As (P-43m)", "S on Sb's site in different crystals"], "results": {"r²SCAN+rVV10": {"method": {"name": "r²SCAN+rVV10 supercell at one k-point, searched from several starting structures in PBEsol, corrected for its size, and set against HSE06's band edges, with the energies of the states that are stable or nearly so from a larger supercell of 96 atoms at four k-points", "program": "VASP 6.6.1 for the supercells and the alignment of the band edges, and our DFT code for the host's permittivities, gap in HSE06 and competing phases, with our own scripts for the search, the relaxations and the size correction", "known_error": "As it's run here, 16 levels of single donors were 0.12 eV from measured ones on average, or 39% of their mean depth. It gave no value for 4 more, which may be the harder ones. The tests of the method as it's run here weren't blind: the calculation, and our rules for which values count, were refined after results on those cases had been seen, though nothing was fitted to them. With earlier builds and no larger supercell, a blind test missed our pass mark on 20 donors, whose depths were 0.15 eV from measured ones on average (75% of the mean depth). Formation energies were checked only for 8 interstitial 3d metals in Si, and were 0.43 eV (16%) from measured ones on average, and mostly too low.", "formation_energies": "They are VASP's, all lowered by 0.01 eV, which is our DFT code's difference from it on single points at a charge of +1, each with its own elements. That is because VASP's PAW files here are lighter."}, "values": {"host_band_gap_in_HSE06_eV": 1.42, "stable_charges": [1, 0], "transition_levels": [{"charges": "+1/0", "rests_on": "a hydrogen-like model with r²SCAN's band mass", "above_valence_band_eV": 1.4, "below_conduction_band_eV": 0.02, "kind": "shallow donor"}], "formation_energy_with_fermi_level_at_valence_band_top_eV": {"+1": 0.06, "0": 1.46, "-1": 2.94}, "formation_energy_with_fermi_level_in_mid_gap_eV": 0.77, "growth_for_these_energies": {"favours_the_defect": "most", "chemical_potentials_from_elements_at_0_K_eV": {"S": -2.1, "Sb": -0.48}, "in_equilibrium_with": ["the phases into which the crystal would decompose, in its place", "elemental Al", "solid AlSb from the Materials Project", "solid Al₂S₃ from the Materials Project"]}}, "bader_charges": {"method": "Bader's partition of r²SCAN+rVV10's density in our DFT code, on VASP's structures and spins, in units of e. They are usually much smaller than formal charges.", "by_the_cell's_charge": {"+1": {"guest": -1.66, "atom_that_it_replaces": -1.87, "nearest_neighbours": [{"element": "Al", "count": 4, "mean_charge": 1.95, "in_the_perfect_crystal": 1.91}]}}}, "second_code": {"method": "Our DFT code repeated the stable states in r²SCAN+rVV10 as single points on VASP's structures and spins, with its own PAW files and its own energies of the elements. It then searched each for a lower electronic state, with the spin free and the atoms held. The structures, the band edges, any change in a larger supercell and any hydrogen-like estimate are taken from the first calculation, so those aren't checked.", "formation_energy_from_the_elements_in_mid_gap": {"VASP_eV": -0.85, "dft_eV": -0.85, "difference_as_percent": -0.7}, "search_by_charge": {"+1": "It found no state more than 0.05 eV lower."}}}, "HSE06": {"method": {"name": "HSE06 supercell at one k-point, with the atoms relaxed from where r²SCAN+rVV10 left them after a search in PBEsol, and corrected for its size, with r²SCAN+rVV10's changes of energy in a larger supercell of 96 atoms at four k-points", "program": "Our DFT code, after the semilocal runs in VASP 6.6.1, with our own scripts for the search, the relaxations and the size correction", "known_error": "As it's run here, 19 levels of single donors were 0.10 eV from measured ones on average, or 32% of their mean depth. It gave no value for 1 more, which may be the harder ones. The tests of the method as it's run here weren't blind: the calculation, and our rules for which values count, were refined after results on those cases had been seen, though nothing was fitted to them. With an earlier build of VASP, no larger supercell and the atoms held, a blind test missed our pass mark on 20 donors, whose depths were 0.13 eV from measured ones on average (59% of the mean depth)."}, "values": {"host_band_gap_eV": 1.42, "stable_charges": [1, 0], "transition_levels": [{"charges": "+1/0", "rests_on": "a hydrogen-like model with r²SCAN's band mass", "above_valence_band_eV": 1.4, "below_conduction_band_eV": 0.02, "kind": "shallow donor"}]}}, "DD-RSH-CAM": {"method": {"name": "DD-RSH-CAM supercell at one k-point, with the atoms relaxed from where r²SCAN+rVV10 left them after a search in PBEsol, and corrected for its size, with r²SCAN+rVV10's changes of energy in a larger supercell of 96 atoms at four k-points", "program": "Our DFT code, after the semilocal runs in VASP 6.6.1, with our own scripts for the search, the relaxations and the size correction", "known_error": "As it's run here, 20 levels of single donors were 0.15 eV from measured ones on average, or 50% of their mean depth, and mostly too deep. The tests of the method as it's run here weren't blind: the calculation, and our rules for which values count, were refined after results on those cases had been seen, though nothing was fitted to them. With an earlier build of VASP, no larger supercell and the atoms held, a blind test missed our pass mark on 17 donors, whose depths were 0.19 eV from measured ones on average (79% of the mean depth)."}, "values": {"host_band_gap_eV": 1.47, "stable_charges": [1, -1], "further_charges_may_be_stable": true, "transition_levels": [{"charges": "+1/-1", "above_valence_band_eV": 1.44, "below_conduction_band_eV": 0.03}]}}}, "agreement": "The functionals r²SCAN+rVV10, HSE06 and DD-RSH-CAM agree that this defect can turn positive (a donor level), but not on whether it can also turn negative (an acceptor level): in r²SCAN+rVV10 and HSE06 it is stable at a charge of +1 and 0; in DD-RSH-CAM at +1 and −1. A level counts here however deep it is, and needn't dope the crystal. Further charges may be stable in DD-RSH-CAM. The one level that can be compared is (+1/0): r²SCAN+rVV10 and HSE06 make it shallow by the same hydrogen-like model, and differ by under 1% of the gap. These results aren't independent: the hybrids start from r²SCAN+rVV10's structures and spins, or from each other's, and try no other charge, and r²SCAN+rVV10 takes HSE06's band edges.", "formation_energy_from_the_elements_in_mid_gap": {"about": "The guest comes from its element at 0 K, and any atom that it replaces returns to its own, so no compound limits their chemical potentials. The Fermi level is in the middle of HSE06's gap, and each method has its own lowest charge there. The elements have r²SCAN's structures and magnetic orders in each method, but for weak moments and moves worth under 0.05 eV, and any change that r²SCAN found in a larger supercell is added in each. Unless it's noted otherwise, the r²SCAN and rev-vdW-DF2 values are VASP's, shifted by our DFT code's difference from it on single points in r²SCAN. The HSE06 value comes from the same code and supercells as its levels, with no dispersion forces. The rev-vdW-DF2 value comes from single points in VASP on r²SCAN's structures and spins, at each charge within 0.5 eV of the lowest in r²SCAN. HSE06's and rev-vdW-DF2's formation energies haven't been checked against measurements.", "r²SCAN+rVV10": {"program": "VASP, shifted towards our DFT code", "charge": 1, "energy_eV": -0.85}, "HSE06": {"program": "our DFT code", "charge": 1, "energy_eV": -0.7, "by_charge_with_fermi_level_at_valence_band_top_eV": {"+1": -1.41}}, "rev-vdW-DF2": {"program": "VASP, shifted towards our DFT code", "charge": 1, "energy_eV": -1.04}, "agreement": {"on_the_sign": "they agree", "spread_eV": 0.34, "spread_as_percent_of_the_mean_size": 39}}, "explaining_quantities": {"about": "These are for the first supercell, and the charges that came out stable, except those whose energy is only an estimate. Each functional relaxes from the last one's structure, and stops once it's predicted to gain under 8 meV more (16 in r²SCAN, after its first step), so distances may be a few hundredths of an Å off its own minimum, or still the last one's. One k-point can split bonds that should be equal, by as much as 6% for a soft centre in a narrow gap, and so a splitting of that size doesn't show a real distortion. A guest's move off its site may be false too. Orbitals are Kohn–Sham ones at the supercell's one k-point, which misses the band edges, and count from that functional's own valence-band top with no correction for the cell's charge, so they aren't transition levels. The nearest atoms needn't all be bonded.", "host_band_edges_on_r²SCAN+rVV10's_structure_with_the_mean_potentials_aligned": {"r²SCAN+rVV10": {"valence_band_top_eV": 0.0, "conduction_band_bottom_eV": 1.13}, "HSE06": {"valence_band_top_eV": -0.26, "conduction_band_bottom_eV": 1.17}}, "host_static_permittivity_in_r²SCAN_principal_values": [11.3, 11.3, 11.3], "r²SCAN+rVV10": {"moments_and_shares": "within VASP's atomic spheres", "nearest_atoms_of_the_replaced_atom_Å": {"Al": [2.65, 2.65, 2.65, 2.65]}, "by_charge": {"+1": {"no_atom_moved_in_this_functional": true, "nearest_atoms_Å": {"Al": [2.49, 2.5, 2.5, 2.5]}, "guest_off_its_site_Å": 0.0, "largest_move_of_a_host_atom_Å": 0.15, "the_cell's_moment_μB": 0, "highest_filled_orbital": {"eV": -0.54, "percent_on_the_guest": 0}, "lowest_empty_orbital": {"eV": 1.49, "percent_on_the_guest": 6}}}}, "HSE06": {"moments_and_shares": "Hirshfeld's and Voronoi's, in our DFT code", "nearest_atoms_of_the_replaced_atom_Å": {"Al": [2.65, 2.65, 2.65, 2.65]}, "by_charge": {"+1": {"no_atom_moved_in_this_functional": true, "nearest_atoms_Å": {"Al": [2.49, 2.49, 2.5, 2.5]}, "guest_off_its_site_Å": 0.0, "largest_move_of_a_host_atom_Å": 0.15, "the_cell's_moment_μB": 0, "highest_filled_orbital": {"eV": -0.58, "percent_on_the_guest": 0}, "lowest_empty_orbital": {"eV": 1.83, "percent_on_the_guest": 5}}}}, "DD-RSH-CAM": {"moments_and_shares": "Hirshfeld's and Voronoi's, in our DFT code", "nearest_atoms_of_the_replaced_atom_Å": {"Al": [2.65, 2.65, 2.65, 2.65]}, "by_charge": {"+1": {"no_atom_moved_in_this_functional": true, "nearest_atoms_Å": {"Al": [2.49, 2.5, 2.5, 2.5]}, "guest_off_its_site_Å": 0.0, "largest_move_of_a_host_atom_Å": 0.15, "the_cell's_moment_μB": 0, "highest_filled_orbital": {"eV": -0.57, "percent_on_the_guest": 0}, "lowest_empty_orbital": {"eV": 1.88, "percent_on_the_guest": 4}}, "-1": {"nearest_atoms_Å": {"Al": [2.28, 2.29, 2.59, 2.88]}, "guest_off_its_site_Å": 0.63, "largest_move_of_a_host_atom_Å": 0.85, "the_cell's_moment_μB": 0, "highest_filled_orbital": {"eV": 0.32, "percent_on_the_guest": 10}, "lowest_empty_orbital": {"eV": 2.06, "percent_on_the_guest": 2}}}}}, "structure": {"host": {"relaxed_in": "r²SCAN+rVV10", "relaxed_by": "our DFT code", "cell": {"a": 6.035}, "sites": [["Al", "4e", 0.2401, 0.2401, 0.2401], ["Sb", "3c", 0, 0.5, 0.5], ["As", "1a", 0, 0, 0]], "starting_structure": "an ordered model of a disordered alloy, made by putting other elements into a structure from the Materials Project or the Crystallography Open Database and relaxing it with the learned potential PET-OMat"}, "defect_in_r²SCAN+rVV10": {"supercell_vectors_Å": [[-6.035, -6.035, 6.035], [-6.035, 6.035, 6.035], [-6.035, 0.0, -12.07]], "the_16_nearest_atoms_from_the_guest_by_charge_Å": {"+1": [["Al", -1.37, 1.47, -1.47], ["Al", 1.37, 1.48, 1.48], ["Al", 1.38, -1.47, -1.48], ["Al", -1.38, -1.47, 1.48], ["As", 0.02, -2.95, 2.96], ["As", -0.02, -2.95, -2.96], ["As", 0.01, 2.96, -2.97], ["As", -0.01, 2.96, 2.97], ["Sb", -2.97, -2.97, -0.02], ["Sb", 2.97, -2.97, 0.02], ["Sb", -2.98, -0.02, -2.97], ["Sb", 2.97, -0.01, 2.97], ["Sb", 2.98, 2.97, -0.02], ["Sb", -2.98, 2.97, 0.02], ["Sb", 2.98, 0.02, -3.0], ["Sb", -2.98, 0.02, 3.0]]}}}, "notes": {"on all the methods": ["Charges from +1 to −1 were calculated, in a supercell of 48 atoms whose images lie 10.5 Å apart. There, at one mean-value k-point, away from Γ, VASP relaxed 28 defect structures with PBEsol, and then, with r²SCAN+rVV10, the best at each charge that the defect held. A relaxation stops, often at its first step in the second functional, once it is predicted to gain under 4 meV more in the first or 8 meV in the second (16 after its first step), and that gain is counted. One that runs out of steps may have up to 50 meV left. The size correction (after Kumagai and Oba) uses a static permittivity of 11.3. Of the structures in PBEsol, 16 began from random distortions, at charges of +1 and −1, and nine of these came to no usable end. Where PBEsol left other forms near the best there, the lowest few were relaxed in r²SCAN+rVV10 too. Last, two in PBEsol began from the best structure of a nearby charge. That stage found no clearly lower state that is counted.", "At a charge of −1 the extra electrons spread widely from each of the search's usual starting structures that settled in PBEsol, whose conduction band lies too low. So three distorted starting structures were relaxed again at a k-point where that band lies 0.26 eV higher. The lowest structure that kept those electrons localised was relaxed in r²SCAN+rVV10 at the usual k-point, and kept them there too.", "Only the nearest neighbours are listed, so longer bonds may be left out.", "Every value leaves out spin–orbit coupling, which in r²SCAN+rVV10 narrows the host's gap by 0.18 eV (16%).", "The host was relaxed with its symmetry kept. On a coarser k-mesh that both codes took, VASP's gap with the supercell's PAW files differs from our DFT code's in HSE06 by +0.018 eV (+1.3%), and in DD-RSH-CAM by +0.088 eV (+6.0%). The conduction-band bottom is set by our DFT code's gap, so depths below it from VASP's cells would change by as much against VASP's own.", "DD-RSH-CAM's share of exact exchange comes from the electronic permittivity in r²SCAN, and wasn't made self-consistent. Fitted to the screening in the random-phase approximation on r²SCAN's bands, its inverse range is 1.16 Å⁻¹.", "The search can still miss a lower structure. In 91 settled defects of a random sample, twelve further random starting structures at each charge that they held lowered the least energy at some Fermi level by over 0.1 eV in 11, in r²SCAN's first supercell. The median of those falls was 0.4 eV (17% of the gap), and the largest 1.9 eV. Counting unstable charges too, 27 of 424 states fell by over 0.1 eV. This record's values include no such further random structures.", "To scale any error here, 0.1 eV is 7% of this crystal's gap in HSE06. The tests and other runs of ours that the methods' notes cite mostly used earlier builds of the programs."], "on r²SCAN+rVV10": ["Aligned by the mean electrostatic potential, HSE06's valence-band top lies 0.26 eV below r²SCAN+rVV10's, and its conduction-band bottom 0.04 eV above r²SCAN+rVV10's, whose gap is 1.13 eV with the supercell's settings. Unless it is said below, a deep level stays put while those edges move, so its depth changes by that edge's shift.", "With r²SCAN+rVV10, VASP also relaxed the states that are stable or nearly so in a larger supercell, of 96 atoms whose images lie 14.8 Å apart, and corrected them likewise. That changed their energies by +0.01 eV at +1 and −0.16 eV at −1. In that cell they and the perfect crystal were last relaxed with four k-points in place of one, which by itself changed their energies by up to 0.05 eV. The results include those changes, while the structures are the first cell's. Any other charge takes the change of the nearest one that was repeated. Counting from the valence-band top, the first cell alone gave (+1/0) shallow, about 0.021 eV from the conduction-band bottom by a hydrogen-like model.", "The level (+1/0) is shallow: no deeper state of its electron was found by a search that began in PBEsol, and a hydrogen-like model with a calculated band mass of 0.2 free-electron masses binds it by roughly 0.021 eV. No negative state was found to be stable in the gap (though the crossing (+1/−1) lies only 0.02 eV inside the conduction band).", "At a charge of +1, it has 4 Al at 2.50 Å, where Sb had 4 Al at 2.65 Å.", "At a charge of −1 it or the atoms near it can rearrange, but the best such structure that was found misses being stable by 0.06 eV where it comes nearest: it has 3 Al at 2.28 to 2.58 Å, where Sb had 4 Al at 2.65 Å (of which 1 Al is now 2.88 Å away), and lies 0.6 Å off the site, and 2 Al atoms have moved 0.8 Å off their sites.", "These energies put the crystal 26 meV per atom above its competing phases of other formulas, which is within the functional's error, so it is taken as level with them, which narrows the chemical potentials' range or fixes them.", "The chemical potentials rest on energies at 0 K in r²SCAN+rVV10, by our DFT code, of the elements, the host and any competing phases, each relaxed within its symmetry and searched for lower magnetic states in small cells. Those phases were picked from lists of known and predicted crystals by earlier calculations and learned potentials' estimates, so one may have been missed. Unmeasured cells that seem to be only the host with a little of the guest weren't counted."], "on HSE06": ["Our DFT code then relaxed the perfect cell and three of the defect's structures in HSE06, on the same lattice but without dispersion forces. The perfect cell's atoms moved by up to 0.01 Å, which gained 0.00 eV, and the defect's structures were given the same moves beforehand. The valence-band top and the gap of 1.42 eV are HSE06's by our DFT code for the crystal's own cell, whose atoms were relaxed likewise, but on a k-mesh and with its symmetry kept. That hardly changed the gap.", "At each structure's end our DFT code searched for a lower electronic state, with the net spin free. The atoms were held in that search, so it can miss a state that is lower only once they have moved. For the states that count it found none more than 0.03 eV lower.", "With r²SCAN+rVV10, VASP also relaxed the states that are stable or nearly so in a larger supercell, of 96 atoms whose images lie 14.8 Å apart, and corrected them likewise. That changed their energies by +0.01 eV at +1 and −0.16 eV at −1. In that cell they and the perfect crystal were last relaxed with four k-points in place of one, which by itself changed their energies by up to 0.05 eV. HSE06 wasn't run in that cell, and its energies at those charges are given the same changes. Any other charge takes the change of the nearest one that was repeated.", "As the Fermi level rises through the gap, the defect's charge goes from +1 to 0. (+1/0) is shallow: no deeper state of its electron was found, and a hydrogen-like model with a calculated band mass of 0.2 free-electron masses binds it by roughly 0.021 eV. No negative state was found to be stable in the gap (though −1 misses by only 0.02 eV).", "Counting from the valence-band top, the study from r²SCAN+rVV10's energies, in the same gap, has (+1/0) shallow, about 0.021 eV from the conduction-band bottom by a hydrogen-like model.", "At a charge of +1, it has 4 Al at 2.50 Å, where Sb had 4 Al at 2.65 Å.", "At a charge of −1 it can rearrange, but the best such structure that was found misses being stable by 0.02 eV where it comes nearest: it has 3 Al at 2.28 to 2.59 Å, where Sb had 4 Al at 2.65 Å (of which 1 Al is now 2.89 Å away), and lies 0.6 Å off the site, and 2 Al atoms have moved 0.8 to 0.9 Å off their sites.", "The defect's own relaxation in HSE06 gained 0.00 eV at +1, 0.00 eV at 0 and 0.01 eV at −1.", "A shallow level's depth isn't the hybrid's own, since the model takes the mass and permittivity that the study in r²SCAN used."], "on DD-RSH-CAM": ["Our DFT code then relaxed the perfect cell and three of the defect's structures in DD-RSH-CAM, on the same lattice but without dispersion forces. The perfect cell's atoms hardly moved. The valence-band top and the gap of 1.47 eV are DD-RSH-CAM's by our DFT code for the crystal's own cell, whose atoms were relaxed likewise, but on a k-mesh and with its symmetry kept. That hardly changed the gap. DD-RSH-CAM's share of exact exchange falls from 100% at short range to 10% at long range, which is the inverse of the crystal's electronic permittivity, and is half way between at 0.4 Å.", "At each structure's end our DFT code searched for a lower electronic state, with the net spin free. The atoms were held in that search, so it can miss a state that is lower only once they have moved. For the states that count it found none more than 0.03 eV lower.", "With r²SCAN+rVV10, VASP also relaxed the states that are stable or nearly so in a larger supercell, of 96 atoms whose images lie 14.8 Å apart, and corrected them likewise. That changed their energies by +0.01 eV at +1 and −0.16 eV at −1. In that cell they and the perfect crystal were last relaxed with four k-points in place of one, which by itself changed their energies by up to 0.05 eV. DD-RSH-CAM wasn't run in that cell, and its energies at those charges are given the same changes. Any other charge takes the change of the nearest one that was repeated.", "As the Fermi level rises through the gap, the defect's charge goes from +1 to −1. (+1/−1) lies 1.44 eV above the valence-band top and 0.03 eV below the conduction-band bottom. It takes more than one electron at once, but there the charge 0 lies 0.01 eV higher by a hydrogen-like estimate, so near that a negative U isn't shown.", "Counting from the valence-band top, the study from r²SCAN+rVV10's energies, in HSE06's gap of 1.4 eV, has (+1/0) shallow, about 0.021 eV from the conduction-band bottom by a hydrogen-like model.", "At a charge of +1, it has 4 Al at 2.50 Å, where Sb had 4 Al at 2.65 Å. At a charge of −1, it has 3 Al at 2.28 to 2.59 Å, where Sb had 4 Al at 2.65 Å (of which 1 Al is now 2.88 Å away), and lies 0.6 Å off the site, and 2 Al atoms have moved 0.8 to 0.9 Å off their sites.", "The defect's own relaxation in DD-RSH-CAM gained 0.00 eV at +1, 0.00 eV at 0 and 0.01 eV at −1.", "A charge of 0 came out stable in r²SCAN, and here its energy is only an estimate, so the level that skips it may be false.", "The level (+1/−1) lies so near the conduction-band bottom that the charge −1 may not be stable."]}, "run_times": ["HSE06 single point, with a search for lower states, in our DFT code (48 atoms): 87 s on 8 vCPUs (AMD EPYC).", "HSE06 relaxation, with a search for lower states, in our DFT code (48 atoms): 15 s on one H200.", "HSE06 band edges of the host in our DFT code (8 atoms): 7 s on 16 vCPUs (AMD EPYC).", "HSE06 relaxation of the host's own cell in our DFT code (8 atoms): 12 s on 8 vCPUs (Intel Xeon).", "HSE06 band edges of the host in our DFT code (8 atoms): 7 s on 8 vCPUs (AMD EPYC).", "HSE06 relaxation, with a search for lower states, in our DFT code, 3 runs (48 atoms): 94 to 205 s each on 8 vCPUs (AMD EPYC, Intel Xeon).", "DD-RSH-CAM single point, with a search for lower states, in our DFT code (48 atoms): 124 s on 8 vCPUs (AMD EPYC).", "DD-RSH-CAM relaxation, with a search for lower states, in our DFT code, 4 runs (48 atoms): 78 to 321 s each on 8 vCPUs (AMD EPYC).", "DD-RSH-CAM band edges of the host in our DFT code (8 atoms): 8 s on 16 vCPUs (AMD EPYC).", "DD-RSH-CAM relaxation of the host's own cell in our DFT code (8 atoms): 22 s on 8 vCPUs (Intel Xeon).", "DD-RSH-CAM band edges of the host in our DFT code (8 atoms): 44 s on 8 vCPUs (Intel Xeon).", "HSE06 single point of a reference in our DFT code, 2 runs (2 to 32 atoms): 18 to 44 s each on 8 vCPUs (AMD EPYC).", "r²SCAN+rVV10 single point, with a search for lower states, in our DFT code, 2 runs (48 atoms): 94 to 119 s each on 8 vCPUs (Intel Xeon).", "r²SCAN+rVV10 single point of a reference in our DFT code, 2 runs (2 to 32 atoms): 6 to 18 s each on 8 vCPUs (AMD EPYC, Intel Xeon)."]}